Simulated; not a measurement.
{"formula": "TlBiVBr6", "space_group": "P-31c", "property": "relaxed structure and formation energy", "method": {"name": "r²SCAN+U+rVV10 (U = 1 eV on V)", "program": "dft", "known_error": "On oxides and halides with a U in our tests, it missed measured formation enthalpies by 0.03 eV per atom and volumes by 2% on average. Its competing phases and elements may have used any of our builds. Put on one zero, their energies agreed within 0.13 meV per atom in nine of ten, but about one magnetic run in fifty ended in another state."}, "notes": ["A learned potential took the relaxation's first steps, and DFT finished it. No distortion of lower symmetry was looked for, except any that an order of spins or orbitals brings, so the crystal may be unstable against one.", "The values with spin–orbit coupling rest on a further run, with no atom moved and the spins started along c. All the others leave it out. In our tests on four compounds of Pb, formation energies lay 0.12 eV per atom below measured enthalpies on average without the coupling, and 0.03 below with it.", "The hull is built from a list of measured and predicted phases of these elements, in the same method. Most of those were relaxed by a learned potential and then loosely by DFT, which in a few left the potential's cell as it was.", "The energies of the metals with a U, and of O₂, F₂ and Cl₂, each have a shift that is fitted to measured formation enthalpies.", "Our list of phases has no other structure of this formula, so none was compared.", "Its gap is called direct or indirect in the zone of the magnetic cell, which is twice as large as the crystal's primitive cell and folds its bands.", "In our tests on five chlorides and bromides, the gap in r²SCAN with a U was up to 1.5 eV too narrow.", "With spin–orbit coupling a gap in r²SCAN+U+rVV10 is usually too narrow, so it needn't be nearer the real one than the gap without.", "r²SCAN+U+rVV10 can choose the wrong magnetic order, or give one to a crystal that really has none."], "caution": "Some of these results are doubtful; see the notes after them.", "values": {"formation_energy_eV_per_atom": -0.953, "energy_above_hull_meV_per_atom": 42, "band_gap_eV": 2.37, "gap_is_direct": false, "least_direct_gap_eV": 2.42, "density_g_per_cm3": 5.11, "volume_Å3_per_atom": 34.09, "magnetic_order": "antiferromagnetic", "kind_of_order_is_decided_in_this_method": false, "net_moment_μB_per_formula_unit": 0.0, "formation_energy_with_spin_orbit_eV_per_atom": -0.892, "band_gap_with_spin_orbit_eV": 1.44, "dimensions_of_bonding": 3, "is_polar": false, "nearest_neighbours_Å": {"V–Br": 2.66, "Bi–Br": 2.87, "Tl–Br": 3.25}, "neighbours": {"Tl": "6 Br at 3.25 Å [TlBr₆ octahedron]", "Bi": "6 Br at 2.87 Å [BiBr₆ octahedron, angles 80 to 97°]", "V": "6 Br at 2.66 Å [VBr₆ octahedron, angles 87 to 97°]", "Br": "1 V at 2.66 Å, 1 Bi at 2.87 Å (V–Br–Bi 96°) and 1 Tl at 3.25 Å"}, "lowest_mixture_of_other_formulas": [{"formula": "Tl2BiBr5", "space_group": "Pnma", "share_of_atoms": 0.444, "formation_energy_eV_per_atom": -0.925, "structure_is_by_analogy": true}, {"formula": "VBr2", "space_group": "P-3m1", "share_of_atoms": 0.333, "formation_energy_eV_per_atom": -1.209, "structure_is_from": "the Materials Project"}, {"formula": "BiBr3", "space_group": "C2/m", "share_of_atoms": 0.222, "formation_energy_eV_per_atom": -0.814, "structure_is_from": "the Materials Project"}], "energy_above_that_mixture_meV_per_atom": 42}, "structure": {"cell": {"a": 7.139, "c": 13.904}, "sites": [["Tl", "2b", 0, 0, 0], ["Bi", "2c", "1/3", "2/3", 0.25], ["V", "2d", "2/3", "1/3", 0.25], ["Br", "12i", 0.0224, 0.3808, 0.6359]], "relaxed_in": "r²SCAN+U+rVV10 (U = 1 eV on V)", "before_relaxation": {"source": "a calculated one from the Alexandria database", "space_group": "P-31c", "cell": {"a": 7.227, "c": 14.495}, "sites": [["Tl", "2b", 0, 0, 0], ["Bi", "2c", "1/3", "2/3", 0.25], ["V", "2d", "2/3", "1/3", 0.25], ["Br", "12i", 0.0265, 0.3837, 0.6419]]}}, "notes_on_the_results": {"notes": ["Through its 6 Br, Tl shares corners with 6 Bi and 6 V. Through its 6 Br, Bi shares edges with 3 V, and corners with 6 Tl. Through its 6 Br, V shares edges with 3 Bi, and corners with 6 Tl.", "The formation energy is relative to hcp Tl, rhombohedral Bi, V's fitted energy and solid Br₂.", "The magnetic order is undecided, since the lowest states are too close to rank with confidence. The spins lie 7.1 Å or more apart and hardly couple, so they would be paramagnetic at all but the lowest temperatures.", "The gap depends on the order: in r²SCAN+U+rVV10 and on the same k-points, another state, with a net moment of 3.0 μB per formula unit, has a gap that is 0.06 eV narrower.", "Occupations of the d shells' natural orbitals, out of 1 for each spin, with U = 1 eV on V: V, majority 0.99 × 3, 0.16 × 2 and minority 0.13 × 2, 0.03 × 3.", "Its band edges weren't searched for again with spin–orbit coupling, so its gap with that may be too wide."]}, "run_times": {"relaxation_and_ground_state": ["The learned potential PET-OMat, first guess at the structure, which DFT may not use (18 atoms): 11 s on 4 vCPUs (Intel Xeon).", "r²SCAN+U+rVV10 single point, 7 runs (spin-polarised): from 11 s (18 atoms, 32 k-points, light settings) to 43 s (36 atoms, 16 k-points, light settings) on 16 vCPUs (Intel Xeon), summing to 2.4 min.", "r²SCAN+U+rVV10 relaxation, 4 runs (spin-polarised): from 18 s (18 atoms, 75 k-points, 2 steps) to 66 s (36 atoms, 54 k-points, 2 steps) on 16 vCPUs (Intel Xeon), summing to 2.5 min.", "r²SCAN+U+rVV10 single point (18 atoms, 32 k-points, light settings): 55 s on 4 vCPUs (Intel Xeon).", "r²SCAN+U+rVV10 single point with band energies, 4 runs (36 atoms, spin-polarised): from 41 s (6 k-points, bands at 13 k-points) to 3.5 min (54 k-points, bands at 56 k-points) on 16 vCPUs (Intel Xeon), summing to 8.7 min.", "r²SCAN+U+rVV10+SOC single point with band energies (36 atoms, 6 k-points, bands at 13 k-points): 3.3 min on 16 vCPUs (Intel Xeon).", "Together these used 4.6 vCPU-hours."]}}